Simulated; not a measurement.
{"formula": "Ag2RuF6", "space_group": "C2/m", "property": "dielectric response", "method": {"name": "r²SCAN finite displacements for the vibrations and the Born charges, by forces and Berry phases, and HSE06 perturbation theory for the electronic permittivity, at 0 K, in its magnetic order and averaged over that order's domains", "program": "dft", "known_error": "In our tests of this method on magnetic insulators in which HSE06 gave a value, most of them with a U, the electronic permittivity was typically 5% from the measured one (12 crystals, whose mean errors reached 10%), and the static one typically 7% (15, many measured at room temperature, whose mean errors reached 21%), but no tested crystal had a moment on a 4d or 5d metal."}, "notes": ["Perturbation theory here doesn't take r²SCAN with spin, so the electronic permittivity is HSE06's, on the same structure.", "The indices and the reflectance, at normal incidence, hold well below the gap and above the vibrations, and the polarisability is by Clausius and Mossotti's relation. A single permittivity is a mean over directions, and the single index and the reflectance follow from the mean electronic permittivity. The principal indices are listed lowest first, and the birefringence is their spread.", "Tensors have x along a and y in the plane of a and b, and a Born tensor is that of the atom at its site's listed position, with a row for each direction of the field. An element's sites are numbered in the structure's order.", "The listed frequencies are harmonic, at Γ and transverse, with each degenerate set given once, and a negative one is imaginary. Stability away from Γ wasn't calculated.", "The remaining notes are on the crystal's structure and ground state.", "r²SCAN can choose the wrong magnetic order, or give one to a crystal that really has none."], "caution": "Some of these results are doubtful; see the notes after them.", "values": {"static_permittivity": 6.37, "electronic_permittivity": 3.03, "ionic_permittivity": 3.33, "refractive_index": 1.74, "principal_refractive_indices": [1.729, 1.744, 1.751], "birefringence": 0.022, "reflectance_below_the_gap": 0.073, "electronic_polarisability_Å3_per_formula_unit": 12.8, "static_permittivity_tensor": [[6.09, 0, -0.68], [0, 6.49, 0], [-0.68, 0, 6.53]], "electronic_permittivity_tensor": [[3.07, 0, 0], [0, 2.99, 0], [0, 0, 3.04]], "born_charges_e": [{"site": "Ag", "mean": 1.39, "tensor": [[1.52, 0, 0], [0, 1.3, 0], [0.07, 0, 1.35]]}, {"site": "Ru", "mean": 4.22, "tensor": [[4.4, 0, -0.41], [0, 3.81, 0], [-0.34, 0, 4.44]]}, {"site": "F1", "mean": -1.2, "tensor": [[-1.87, 0, 0.85], [0, -0.54, 0], [1.0, 0, -1.17]]}, {"site": "F2", "mean": -1.15, "tensor": [[-0.92, -0.4, -0.32], [-0.31, -1.33, -0.73], [-0.45, -0.83, -1.2]]}], "infrared_active_frequencies_cm-1": [96, 109, 138, 195, 215, 236, 243, 282, 286, 502, 516, 560], "permittivity_that_each_adds": [0.83, 0.9, 0.46, 0.02, 0.01, 0.04, 0.0, 0.04, 0.01, 0.31, 0.36, 0.36], "other_optical_frequencies_cm-1": [-15, 60, 70, 116, 125, 167, 207, 216, 227, 478, 507, 573], "highest_polar_longitudinal_frequency_cm-1": 655}, "structure": {"cell": {"a": 5.8, "b": 9.318, "c": 4.917, "beta": 94.96}, "sites": [["Ag", "4g", 0, 0.3472, 0], ["Ru", "2c", 0, 0, 0.5], ["F", "4i", 0.2637, 0, 0.2989], ["F", "8j", 0.1436, 0.1479, 0.7407]], "relaxed_in": "r²SCAN", "starting_structure": "a calculated one, made by putting other elements into a structure from the Materials Project or the Crystallography Open Database and relaxing it with the learned potential PET-OMat"}, "ground_state": {"method": "r²SCAN", "program": "dft", "energy_above_hull_meV_per_atom": 0, "magnetic_order": "antiferromagnetic", "kind_of_order_is_decided_in_this_method": false}, "notes_on_the_results": {"notes": ["Of the 3.33 that the ions add to the mean permittivity, 0.90 comes from the vibration at 109 cm⁻¹ (kinetic energy 49% Ag, 34% F and 17% Ru), 0.83 from that at 96 cm⁻¹ (48% Ag, 33% F and 20% Ru) and 0.46 from that at 138 cm⁻¹ (45% F, 39% Ag and 16% Ru).", "The lowest optical vibration's kinetic energy is 84% Ag and 16% F, and the highest one's 100% F.", "The lowest frequency is too near zero to tell whether the crystal would distort, since for such a vibration a real one under 20 cm⁻¹ can't be told from an imaginary one.", "By site, the lowest vibration's kinetic energy is 84% Ag and 11% F2.", "Where the gap without exact exchange is narrow or closed, as it is here, HSE06's electronic permittivity can be far off.", "The structure's symmetry forbids piezoelectricity.", "For comparison, the crystal was relaxed again and calculated wholly in PBEsol, with a U of 3.5 eV on Ru. Its volume there is 0.6% smaller. Its gap on the k-mesh is then 1.36 eV. That gives a mean electronic permittivity of 4.01 and a static one of 7.77, with the lowest vibration at 18 cm⁻¹. That relaxation, and any run in PBEsol with phonons or Berry phases, count in this record's times, but not in its values.", "The remaining notes are on the crystal's structure and ground state.", "The magnetic order is undecided, since the lowest states are too close to rank with confidence.", "The gap depends on the order: in r²SCAN and on the same k-points, another state, with a net moment of 2.0 μB per formula unit, has a gap that is 0.12 eV narrower.", "Without a U, the gap in r²SCAN of a compound with moments on an open d shell can be several times too narrow.", "The ground state leaves out spin–orbit coupling, which is strong on Ru, and can change or remove the moments, and with them the order and any gap."]}, "run_times": {"this_property": ["r²SCAN finite-difference Γ-point phonons with their ground state (18 atoms, 160 k-points, spin-polarised): 13 min on 16 vCPUs (AMD EPYC).", "r²SCAN single point with Berry-phase polarisation, 28 runs (18 atoms, 224 k-points, spin-polarised): 21 s to 4.3 min each on 16 vCPUs, summing to 49 min.", "HSE06 single point (18 atoms, 32 k-points, spin-polarised): 1.7 min on 16 vCPUs (Intel Xeon).", "HSE06 DFPT permittivity and Born charges with their ground state (18 atoms, 32 k-points, further k-points of its own for the field's response, spin-polarised): 21 min on 32 vCPUs (Intel Xeon).", "PBEsol+U single point, 4 runs (18 atoms, spin-polarised): from 11 s (40 k-points) to 18 s (24 k-points, light settings) on 4 vCPUs, summing to 59 s.", "PBEsol+U single point (18 atoms, 160 k-points, spin-polarised): 18 s on 16 vCPUs (Intel Xeon).", "PBEsol+U search for the lowest filling of the orbitals, 2 runs (18 atoms, 12 k-points, spin-polarised, light settings): 5 to 74 s each on 4 vCPUs.", "PBEsol+U relaxation (18 atoms, 40 k-points, spin-polarised, 7 steps): 53 s on 4 vCPUs (Intel Xeon).", "PBEsol+U single point with band energies (18 atoms, 160 k-points, bands at 156 k-points, spin-polarised): 60 s on 4 vCPUs (Intel Xeon 6975P-C).", "PBEsol+U single point with band energies (18 atoms, 160 k-points, bands at 52 k-points, spin-polarised): 4 s on one H100 GPU.", "PBEsol+U single point with band energies (18 atoms, 160 k-points, bands at 30 k-points, spin-polarised): 13 s on 16 vCPUs (AMD EPYC).", "PBEsol+U DFPT Γ-point phonons, permittivity and Born charges with their ground state (18 atoms, 96 k-points, further k-points of its own for the field's response, spin-polarised): 6.7 min on 16 vCPUs (Intel Xeon).", "Together these used 30 vCPU-hours and 4 s of an H100."]}}